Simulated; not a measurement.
{"formula": "TiNiCuGa", "space_group": "F-43m", "property": "plasma frequency and Fermi velocity", "method": {"name": "r²SCAN", "program": "The DFT code and BoltzTraP2 26.3.1", "known_error": "In our tests on 28 metals, its plasma frequencies missed the measured ones by 13% in the median and were mostly too high, most of all in the magnets Fe and FeSn, at 1.7 and 2.6 times the measured."}, "notes": ["BoltzTraP2 interpolated the bands from 145 irreducible k-points. The sums over the Fermi surface are at 300 K, without spin–orbit coupling. The plasma frequency is Drude's, unscreened. All electrons are taken to have one mean free path λ, which isn't calculated. Correlations that make electrons heavier are left out."], "values": {"plasma_frequency_eV": 3.22, "rms_fermi_velocity_1e5_m_per_s": 3.52, "resistivity_times_mean_free_path_1e-16_ohm_m2": 17.0}, "structure": {"cell": {"a": 5.891}, "sites": [["Ti", "4a", 0, 0, 0], ["Ni", "4c", 0.25, 0.25, 0.25], ["Cu", "4d", 0.75, 0.75, 0.75], ["Ga", "4b", 0.5, 0.5, 0.5]], "relaxed_in": "r²SCAN", "starting_structure": "a calculated one from the Open Quantum Materials Database"}, "ground_state": {"method": "r²SCAN", "program": "dft", "energy_above_hull_meV_per_atom": 6, "magnetic_order": "none"}, "notes_on_the_results": {"notes": ["On their own k-mesh, these sums have 0.41 states per eV and atom at the Fermi level."]}, "run_times": {"this_property": ["r²SCAN single point with band energies, 3 runs (4 atoms, 1,024 k-points): from 8 s (bands at 56 k-points) to 17 s (bands at 320 k-points) on 4 vCPUs (AMD EPYC), summing to 36 s.", "BoltzTraP2, band interpolation and Boltzmann transport, 2 runs (4 atoms, 3 bands): 5 s (145 irreducible k-points) and 6 s (56 irreducible k-points) on 4 vCPUs (AMD EPYC).", "Together these used 3.1 vCPU-minutes."]}}